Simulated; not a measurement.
{"formula": "ZnGa3ON3", "space_group": "P1", "property": "Bader charges", "method": {"name": "r²SCAN, with Bader's analysis of the density", "program": "our DFT code", "known_error": "In our tests on over 100 crystals, our DFT code's and VASP's mean charges of an element differed by 0.01 e in the median, and by about 0.3 e at most, in perchlorates, where our DFT code's match a calculation with all the electrons."}, "notes": ["Sites are numbered by element in the order of the structure's list, and are given only where an element's atoms differ by 0.05 e or more.", "A Bader charge is not an oxidation state: in a salt it's usually smaller, and in an alloy it also counts how the atoms share the space.", "Our own script averages the atoms' charges, and gives any maximum of the density on a bond between two like atoms of a non-metal or metalloid to those atoms.", "Electrons between the atoms, as in an electride, count as an atom's unless the density has a maximum there."], "caution": "The crystal's structure or ground state is in some doubt; see the notes after the results.", "structure": {"cell": {"a": 6.416, "b": 6.419, "c": 10.4, "alpha": 90.01, "beta": 90.01, "gamma": 119.99}, "sites": [["Zn", "1a", 0, 0, 0], ["Zn", "1a", 0.0006, 0.4997, 0.0031], ["Zn", "1a", 0.1775, 0.8383, 0.7593], ["Zn", "1a", 0.6574, 0.8277, 0.7571], ["Ga", "1a", 0.0057, 0.01, 0.4845], ["Ga", "1a", 0.1679, 0.8331, 0.2332], ["Ga", "1a", 0.1686, 0.3346, 0.2336], ["Ga", "1a", 0.1763, 0.3361, 0.7429], ["Ga", "1a", 0.4975, 0.4923, 0.4859], ["Ga", "1a", 0.4978, 0.497, 0.9951], ["Ga", "1a", 0.5011, 0.0013, 0.9938], ["Ga", "1a", 0.5058, 0.0098, 0.4855], ["Ga", "1a", 0.6576, 0.326, 0.7445], ["Ga", "1a", 0.6659, 0.8318, 0.2355], ["Ga", "1a", 0.667, 0.3339, 0.2362], ["Ga", "1a", 0.9961, 0.4918, 0.4857], ["O", "1a", 0.005, 0.0114, 0.7873], ["O", "1a", 0.1671, 0.834, 0.5434], ["O", "1a", 0.6687, 0.8345, 0.5417], ["O", "1a", 0.9949, 0.4873, 0.7872], ["N", "1a", 0.0003, 0.9994, 0.3029], ["N", "1a", 0.0009, 0.5006, 0.303], ["N", "1a", 0.1688, 0.3358, 0.5532], ["N", "1a", 0.1747, 0.3365, 0.0526], ["N", "1a", 0.1763, 0.8382, 0.0516], ["N", "1a", 0.4976, 0.4904, 0.8035], ["N", "1a", 0.5011, 0.5006, 0.3037], ["N", "1a", 0.5006, 0.9995, 0.3041], ["N", "1a", 0.5099, 0.0111, 0.805], ["N", "1a", 0.6583, 0.8279, 0.0526], ["N", "1a", 0.6595, 0.3299, 0.0539], ["N", "1a", 0.6684, 0.3353, 0.5536]], "relaxed_in": "r²SCAN", "starting_structure": "a calculated one from the Open Quantum Materials Database"}, "values": {"mean_charges_e": {"Zn": 1.16, "Ga": 1.68, "O": -1.32, "N": -1.63}, "charges_of_unlike_sites_e": {"Zn1": 1.12, "Zn2": 1.12, "Zn3": 1.22, "Zn4": 1.17, "Ga1": 1.73, "Ga2": 1.64, "Ga3": 1.64, "Ga4": 1.78, "Ga5": 1.68, "Ga6": 1.67, "Ga7": 1.67, "Ga8": 1.72, "Ga9": 1.72, "Ga10": 1.65, "Ga11": 1.64, "Ga12": 1.68}, "mean_basin_volumes_Å3": {"Zn": 10.7, "Ga": 9.3, "O": 13.1, "N": 13.7}}, "ground_state": {"method": "r²SCAN", "program": "our DFT code", "energy_above_hull_meV_per_atom": 82, "magnetic_order": "none"}, "notes_on_the_results": {"notes": ["The remaining notes are on the crystal's structure and ground state.", "The ground state's bands, in r²SCAN, touch or overlap only slightly, and that functional can close a real gap."]}, "run_times": {"this_property": ["Our DFT code, r²SCAN single point with Bader charges (32 atoms, 256 k-points): 85 s on 16 vCPUs (AMD EPYC)."]}}